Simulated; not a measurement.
{"material": "amorphous SiO₂/largely crystalline HfO₂ with an oxide layer of 75% W and 25% Yb", "family": "dipole layers between amorphous silica and largely crystalline hafnia", "design": {"dopant": "W", "codopant": "Yb", "share": 25}, "added_cations_1e14_per_cm2": {"W": 5.44, "Yb": 1.81}, "method": "Learned potentials made this structure. NEP89 quenched the two films, and PET-MAD relaxed them, and then, with every mass set to 25 u, melted the middle of the stack at 5000 K, held it at 3200 K for 4.5 ps, cooled it to 1400 K in 9 ps and then to 100 K, and relaxed it. r²SCAN in VASP at 420 eV (PAW, Γ point, dipole correction) then relaxed it for up to 12 steps, towards 0.12 eV/Å. Atoms tagged 0 stayed where the potentials put them, and those tagged 2 moved as one body. A threshold shift is the vacuum step of a blank, which is the same stack with a layer of HfO₂, less this stack's. The learned potential is poor for open 4f shells, so it melted Lu in place of Yb, and only the DFT relaxation tells the two apart. There Yb is trivalent, with its 4f electrons held in the core, so their levels are left out of the gap. Our DFT code has no PAW file of Eu, Gd or Yb with 4f in the core, so VASP calculated these cells. The undoped ones are our DFT code's.", "check_against_measurements": "This method missed its check: for six elements, differences between mean shifts were 0.32 V off, where 0.25 was allowed and predicting no change gives 0.44. That supports a large change's direction, and not its size. The other quantities are unchecked. No measured shift was compared for W. No measured shift was compared for Yb.", "limits": "There is no silicon channel, gate metal or fixed charge, and the layer was put at the interface by hand. The potentials have no explicit long-range electrostatics. PET-MAD's energies favour large dipoles more than r²SCAN's do, so it probably exaggerates differences between layers. The slab's free faces can set its gap. The melt's height is fixed by an assumed volume for each oxide, which the added thickness mostly repeats.", "note": "This is one small glass. Its step scatters from glass to glass by 0.6 to 1.2 V, depending on the layer, so only the mean of many is a prediction. A state's shares are of its weight inside VASP's PAW spheres, and another division would give other shares.", "zero_of_the_shifts": "The blank only adds HfO₂ to HfO₂, which should shift nothing, yet its vacuum step lies 0.26 ± 0.05 V from that of the stack with no layer, for an unknown cause. So the zero of these shifts is unsure by about that much, and those from the blank were mostly more negative than the measured ones. This layer's mean shift is negative from the blank and positive from the stack with no layer, so the calculation doesn't show which way it moves a threshold.", "threshold_shift_of_all_cells_V": {"mean": -0.183, "standard_error": 0.09, "cells": 126, "mean_from_the_stack_with_no_layer": 0.083}, "r2SCAN": {"vacuum_step_hafnia_less_silica_eV": -1.097, "slab_gap_eV": 1.851, "highest_filled_state_shares": {"O": 0.94, "Si": 0.0, "Hf": 0.06, "W": 0.0, "Yb": 0.0}, "lowest_empty_state_shares": {"O": 0.23, "Si": 0.0, "Hf": 0.04, "W": 0.72, "Yb": 0.0}, "threshold_shift_V": -0.048, "largest_force_left_eV_per_angstrom": 0.42, "dopants": {"W": {"effective_coordination_number": 4.48, "oxygen_bond_angstrom": 1.838, "share_of_its_oxygens_on_Si": 0.15, "share_of_its_oxygens_on_Hf": 0.54}, "Yb": {"effective_coordination_number": 4.33, "oxygen_bond_angstrom": 2.163, "share_of_its_oxygens_on_Si": 0.33, "share_of_its_oxygens_on_Hf": 0.44}}, "Si_O_Si_bridges": 44, "oxygens_on_one_Si": 9, "O_O_bonds": 0}, "structure_from_the_learned_potentials": {"cell_angstrom": [10.5, 10.5, 30.0], "elements": "O O O O O O O O O Si O O Si Si O Si Si Si O O O O O O O Si O O O O O Si O O O O O O O O O O Si Si Si O Si O O O Si O O O Si Si O O Si Si Si O Si O Si Si O O Si O Si Si O Hf O O Hf Hf Hf O O Hf Hf O O O O Hf O O O O Hf Hf Hf Hf Hf O O O O Hf Hf O O O Hf O Hf O O O Hf Hf O O Hf O O Hf O Hf O O O Hf Hf O O O O O O Hf O O O O O O O O O O O W O O O W O O W W O O O O O O O O Yb Yb O O W O W O O O O", "tags": "01101110110101000101001000100111001000011100110111111101000100000100111121112212122111121122111111222112222212221121222222121221111122122212111111111111111111111111111111111", "positions_angstrom": [[2.528, 2.356, 7.679], [2.951, 7.742, 10.782], [8.545, 9.177, 10.497], [9.384, 2.866, 5.406], [1.701, 1.287, 12.107], [0.069, 3.464, 11.383], [6.851, 9.334, 12.511], [5.701, 1.542, 8.064], [4.214, 1.469, 10.569], [1.611, 7.481, 9.89], [9.777, 0.232, 5.676], [0.983, 6.086, 10.54], [1.121, 2.605, 8.453], [7.029, 9.462, 10.911], [4.651, 5.591, 5.136], [5.046, 5.304, 8.291], [5.757, 1.38, 6.452], [9.839, 9.762, 9.737], [10.267, 6.33, 7.492], [9.639, 1.456, 13.22], [6.161, 8.542, 7.794], [0.676, 4.146, 8.296], [10.411, 4.245, 17.381], [8.3, 8.687, 6.124], [2.06, 7.514, 8.277], [2.782, 2.344, 6.06], [3.472, 9.881, 12.102], [6.246, 7.569, 5.351], [6.214, 5.723, 7.259], [0.579, 8.744, 10.058], [10.073, 0.73, 10.465], [10.275, 5.056, 11.03], [2.756, 3.814, 5.372], [6.211, 10.37, 5.977], [6.502, 0.38, 10.271], [10.495, 1.789, 7.612], [9.468, 9.701, 8.13], [2.093, 6.323, 5.967], [4.251, 1.66, 5.838], [4.378, 9.755, 9.057], [1.534, 2.15, 9.887], [6.062, 8.284, 10.374], [6.706, 8.83, 6.297], [8.045, 3.649, 5.993], [3.365, 8.284, 12.249], [3.48, 0.055, 17.229], [3.29, 5.213, 5.955], [7.064, 6.636, 12.559], [6.879, 1.752, 13.426], [4.582, 6.813, 8.876], [3.286, 0.959, 11.931], [5.361, 4.36, 9.544], [6.754, 8.474, 17.422], [9.535, 5.665, 12.346], [1.117, 7.121, 7.006], [4.049, 3.04, 14.12], [1.428, 1.684, 5.412], [7.371, 4.934, 5.164], [9.78, 4.975, 8.258], [0.538, 1.892, 11.138], [6.162, 5.963, 5.654], [6.855, 2.518, 6.016], [9.676, 9.382, 6.56], [8.59, 4.231, 7.433], [10.389, 1.69, 5.98], [5.183, 8.276, 9.02], [3.717, 4.89, 7.485], [0.492, 8.458, 6.314], [6.333, 7.93, 13.198], [9.247, 5.142, 9.765], [5.142, 0.665, 9.386], [7.976, 5.323, 12.735], [3.481, 9.134, 24.864], [10.26, 3.934, 19.502], [0.071, 0.125, 21.158], [9.729, 8.589, 17.575], [1.732, 2.733, 24.433], [1.733, 7.982, 24.431], [1.636, 1.324, 20.629], [6.984, 6.693, 24.8], [3.401, 0.511, 21.251], [3.481, 5.318, 23.333], [5.232, 7.981, 24.432], [4.676, 4.137, 13.152], [5.212, 3.462, 20.361], [3.43, 2.069, 19.271], [7.285, 5.471, 21.198], [10.486, 0.068, 23.332], [2.489, 3.474, 14.604], [10.396, 4.247, 15.025], [10.48, 3.884, 24.857], [5.231, 9.448, 23.044], [0.195, 6.806, 17.856], [5.084, 1.369, 20.572], [3.242, 4.18, 19.491], [8.246, 8.496, 15.99], [6.637, 4.618, 19.567], [6.626, 6.824, 19.214], [10.483, 6.694, 24.8], [3.484, 1.444, 24.806], [1.733, 4.197, 23.042], [6.79, 9.366, 19.399], [4.231, 1.85, 17.344], [8.734, 9.452, 23.04], [1.734, 1.471, 22.852], [8.736, 6.723, 22.846], [8.732, 2.731, 24.426], [10.483, 9.136, 24.857], [9.991, 9.765, 19.409], [6.979, 3.882, 24.853], [5.229, 1.469, 22.846], [6.983, 1.442, 24.797], [8.84, 6.738, 20.743], [1.821, 6.762, 20.766], [5.232, 6.72, 22.848], [4.827, 9.847, 19.285], [5.23, 2.732, 24.427], [8.732, 4.201, 23.038], [8.738, 1.472, 22.844], [10.482, 5.317, 23.331], [1.735, 6.719, 22.848], [6.982, 0.066, 23.331], [10.235, 1.905, 19.06], [3.482, 3.885, 24.859], [4.133, 7.908, 17.447], [6.981, 5.318, 23.331], [3.482, 0.067, 23.337], [10.473, 5.478, 21.205], [5.969, 1.786, 18.318], [7.454, 4.089, 11.908], [3.277, 5.382, 21.095], [9.252, 5.8, 19.004], [1.735, 9.446, 23.04], [8.734, 7.984, 24.428], [0.214, 7.811, 19.91], [3.482, 6.692, 24.803], [10.483, 1.443, 24.803], [5.23, 4.199, 23.037], [8.503, 2.579, 15.779], [6.983, 9.134, 24.857], [6.67, 0.219, 20.95], [8.232, 10.498, 18.601], [1.515, 3.321, 20.385], [1.622, 5.602, 19.022], [1.166, 6.659, 15.921], [1.06, 8.003, 14.714], [9.803, 8.244, 14.496], [7.602, 4.271, 17.332], [1.629, 9.434, 15.414], [3.026, 9.24, 18.543], [8.417, 8.656, 20.368], [7.941, 4.935, 14.392], [1.295, 3.409, 16.008], [8.308, 1.411, 14.332], [5.991, 6.113, 16.174], [9.018, 6.424, 16.374], [3.998, 1.713, 13.152], [4.801, 5.233, 18.45], [2.624, 3.502, 17.346], [2.099, 7.786, 13.195], [8.237, 3.398, 19.673], [0.809, 1.792, 16.077], [8.177, 2.019, 18.027], [5.602, 3.436, 11.405], [1.797, 8.176, 17.842], [4.684, 2.577, 15.545], [5.548, 6.856, 17.638], [1.594, 10.338, 19.131], [8.765, 4.658, 15.986], [8.216, 10.398, 15.353], [4.72, 7.76, 12.945], [6.825, 8.053, 14.712], [3.034, 8.212, 20.124]]}, "structure_after_r2SCAN": {"cell_angstrom": [10.5, 10.5, 30.0], "elements": "O O O O O O O O O Si O O Si Si O Si Si Si O O O O O O O Si O O O O O Si O O O O O O O O O O Si Si Si O Si O O O Si O O O Si Si O O Si Si Si O Si O Si Si O O Si O Si Si O Hf O O Hf Hf Hf O O Hf Hf O O O O Hf O O O O Hf Hf Hf Hf Hf O O O O Hf Hf O O O Hf O Hf O O O Hf Hf O O Hf O O Hf O Hf O O O Hf Hf O O O O O O Hf O O O O O O O O O O O W O O O W O O W W O O O O O O O O Yb Yb O O W O W O O O O", "tags": "01101110110101000101001000100111001000011100110111111101000100000100111121112212122111121122111111222112222212221121222222121221111122122212111111111111111111111111111111111", "positions_angstrom": [[2.528, 2.356, 7.679], [3.036, 7.938, 10.707], [8.511, 9.176, 10.424], [9.384, 2.866, 5.406], [1.725, 1.376, 12.126], [0.144, 3.619, 11.381], [6.863, 9.509, 12.44], [5.701, 1.542, 8.064], [4.144, 1.518, 10.433], [1.664, 7.563, 9.881], [9.777, 0.232, 5.676], [1.118, 6.159, 10.55], [1.121, 2.605, 8.453], [7.016, 9.536, 10.835], [4.651, 5.591, 5.136], [5.046, 5.304, 8.291], [5.757, 1.38, 6.452], [9.841, 9.789, 9.729], [10.267, 6.33, 7.492], [9.854, 1.701, 12.837], [6.161, 8.542, 7.794], [0.676, 4.146, 8.296], [10.409, 4.516, 17.142], [8.3, 8.687, 6.124], [2.06, 7.514, 8.277], [2.782, 2.344, 6.06], [3.581, 10.069, 12.135], [6.246, 7.569, 5.351], [6.214, 5.723, 7.259], [0.589, 8.78, 10.057], [10.03, 0.728, 10.485], [10.366, 5.177, 11.004], [2.756, 3.814, 5.372], [6.211, 10.37, 5.977], [6.464, 0.448, 10.228], [10.495, 1.789, 7.612], [9.468, 9.701, 8.13], [2.093, 6.323, 5.967], [4.251, 1.66, 5.838], [4.347, 9.776, 8.988], [1.41, 2.155, 9.918], [5.992, 8.372, 10.37], [6.706, 8.83, 6.297], [8.045, 3.649, 5.993], [3.444, 8.47, 12.177], [3.523, 0.36, 17.028], [3.29, 5.213, 5.955], [7.078, 6.842, 12.425], [7.025, 1.934, 13.123], [4.586, 6.808, 8.884], [3.294, 1.123, 11.843], [5.402, 4.336, 9.508], [6.834, 8.858, 17.256], [9.586, 5.886, 12.253], [1.117, 7.121, 7.006], [4.174, 3.332, 13.968], [1.428, 1.684, 5.412], [7.371, 4.934, 5.164], [9.78, 4.975, 8.258], [0.431, 1.944, 11.25], [6.162, 5.963, 5.654], [6.855, 2.518, 6.016], [9.676, 9.382, 6.56], [8.59, 4.231, 7.433], [10.389, 1.69, 5.98], [5.147, 8.294, 8.995], [3.717, 4.89, 7.485], [0.492, 8.458, 6.314], [6.372, 8.109, 13.131], [9.312, 5.265, 9.759], [5.095, 0.689, 9.338], [8.017, 5.553, 12.55], [3.416, 9.579, 24.572], [10.422, 4.43, 19.346], [0.022, 0.514, 20.857], [9.853, 8.889, 17.29], [1.668, 3.178, 24.142], [1.668, 8.427, 24.139], [1.563, 1.731, 20.323], [6.919, 7.138, 24.508], [3.332, 0.918, 20.976], [3.417, 5.763, 23.041], [5.168, 8.426, 24.14], [4.944, 4.4, 13.084], [5.244, 3.791, 20.084], [3.527, 2.441, 18.987], [7.23, 5.847, 20.92], [10.421, 0.514, 23.041], [2.632, 3.848, 14.382], [10.497, 4.607, 14.775], [10.415, 4.329, 24.565], [5.166, 9.894, 22.752], [0.268, 7.12, 17.61], [5.04, 1.78, 20.445], [3.314, 4.558, 19.252], [8.352, 8.821, 15.822], [6.731, 4.89, 19.305], [6.986, 6.852, 18.729], [10.418, 7.139, 24.508], [3.419, 1.889, 24.514], [1.668, 4.643, 22.75], [6.845, 10.229, 18.972], [4.388, 2.057, 17.19], [8.67, 9.898, 22.748], [1.67, 1.916, 22.56], [8.671, 7.168, 22.554], [8.668, 3.176, 24.135], [10.418, 9.581, 24.566], [10.083, 10.034, 19.16], [6.915, 4.327, 24.561], [5.164, 1.914, 22.554], [6.919, 1.888, 24.505], [8.712, 7.17, 20.395], [1.789, 7.128, 20.535], [5.168, 7.166, 22.556], [4.843, 10.137, 19.117], [5.166, 3.177, 24.135], [8.667, 4.646, 22.747], [8.673, 1.918, 22.552], [10.417, 5.762, 23.04], [1.67, 7.165, 22.556], [6.918, 0.511, 23.039], [10.481, 2.405, 18.897], [3.418, 4.33, 24.568], [4.226, 8.235, 17.352], [6.917, 5.763, 23.04], [3.418, 0.512, 23.045], [10.416, 5.884, 20.952], [6.181, 1.741, 18.132], [7.554, 4.281, 11.747], [3.286, 5.811, 20.825], [9.372, 6.174, 18.753], [1.67, 9.891, 22.748], [8.669, 8.429, 24.136], [0.159, 8.169, 19.74], [3.417, 7.138, 24.512], [10.418, 1.888, 24.512], [5.165, 4.644, 22.745], [8.674, 2.84, 15.43], [6.918, 9.579, 24.565], [6.702, 0.718, 20.724], [8.554, 10.955, 18.169], [1.663, 3.737, 20.211], [1.579, 5.906, 18.811], [1.253, 6.876, 15.77], [1.111, 8.237, 14.559], [9.851, 8.47, 14.306], [7.649, 4.468, 17.045], [1.664, 9.707, 15.222], [3.087, 9.545, 18.395], [8.257, 9.064, 19.885], [7.952, 5.186, 14.202], [1.414, 3.781, 15.776], [8.498, 1.673, 13.995], [5.911, 6.419, 15.895], [9.023, 6.74, 16.163], [4.096, 2.075, 12.89], [4.854, 5.589, 18.249], [2.686, 3.903, 17.14], [2.131, 7.965, 13.05], [8.395, 3.787, 19.43], [0.962, 2.135, 15.826], [8.593, 2.478, 17.757], [5.733, 3.426, 11.372], [1.865, 8.42, 17.708], [4.749, 2.774, 15.384], [5.678, 7.171, 17.414], [1.609, 10.69, 18.865], [8.859, 4.97, 15.75], [8.407, 10.666, 14.99], [4.751, 7.935, 12.957], [6.939, 8.274, 14.614], [2.982, 8.63, 20.026]]}, "run_times": ["melt and quench of 2 cells with the learned potential PET-MAD, 64 runs (173 atoms): 2,274 to 6,916 s each on 4 vCPUs (AMD EPYC, Intel Xeon).", "r²SCAN relaxation in VASP, 128 runs (173 atoms): 1,358 to 14,206 s each on 16 vCPUs (AMD EPYC, Intel Xeon).", "HSE06 single point in VASP, 4 runs (173 atoms): 2,264 to 3,886 s each on 16 vCPUs (AMD EPYC, Intel Xeon)."]}